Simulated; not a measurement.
{"material": "amorphous Sb₃₅As₁₇Te₄₈", "family": "infrared chalcogenide glasses", "design": {"base": "Te", "second": "As", "second_percent": 17, "third": "Sb", "third_percent": 35, "fourth": null, "fourth_percent": 0}, "nominal_atomic_percent": {"As": 17.0, "Sb": 35.0, "Te": 48.0}, "method": "One cell of this glass, which learned potentials quenched from the melt and DFT then relaxed. One cell's values scatter about the glass's. The melts were cooled under a load, which was chosen to bring six trial glasses near their measured densities. So fast a quench leaves more disorder than a real glass has, and the composition may really crystallise or unmix. VASP then calculated the cells in r²SCAN+rVV10 at one k-point, without spin. A cell counts as relaxed if no force is over 0.15 eV/Å. A learned potential proposes how the ions follow a strain or a field, and directions in which it slides are pinned. That can leave one cell's modulus a fifth too high. The moduli are Voigt's averages, an upper bound. Neighbours are counted within 0.4 Å of the sum of their covalent radii but not across four-membered rings, and their means are over the atoms. The mean bond length averages each kind of bond's median. The formation energy is from the elements' crystals and molecules, whose runs had their own cutoff and k-meshes, with no correction. The electrons' responses are plain r²SCAN's. The spectrum is of independent electrons on a finer mesh, with the empty bands raised by HSE06's shift. Tauc's line is fitted where α is 100,000 to 400,000 per cm. The index is at 1550 nm, from that spectrum alone. The index leaves out the defects' absorption, below the Tauc gap or under 0.25 eV in r²SCAN. A nearly gapless cell's index can be a fifth from the others'.", "check_against_measurements": {"summary": "Against measurements on chalcogenide films and glasses, this method's mean error, and its root-mean-square error in a change, were: density 3% low and 4% (32 cases, and 1 with no value); Young's modulus 14% low and 20% (32 cases); index 7% high and 11% (18 cases); dielectric constant κ 4% high and 24% (8 cases, and 2 with no value); Tauc gap 22% low and 29% (27 cases). Over amorphous materials of all sorts, they were 1% high and 2% for 50 bond lengths, and 1% high and 13% for 53 coordination numbers. Between like materials the Tauc gap did no better than predicting no change. There were too few cases to judge dielectric constant κ. No formation energy or thermal conductivity was compared.", "properties": {"density": {"bar": "met", "least_change_taken_as_resolved": "10%"}, "Young's modulus": {"bar": "missed, with an error in a change of 20%, against a bar of 13% and 44% for predicting no change", "least_change_taken_as_resolved": "22%"}, "refractive index": {"bar": "missed, with an error in a change of 11%, against a bar of 3.5% and 22% for predicting no change", "least_change_taken_as_resolved": "13%"}, "mean bond length": {"bar": "missed, with an error in a change of 2.7% among films, against a bar of 2% and 22% for predicting no change", "least_change_taken_as_resolved": "4%"}, "mean coordination number": {"bar": "missed, with an error in a change of 13% (15% among films), against a bar of 10% and 69% for predicting no change", "least_change_taken_as_resolved": "17%"}}, "failed": {"Tauc gap, between like materials": "an error in a change of 29%, against a bar of 9% and 24% for predicting no change"}}, "atoms_in_the_cell": {"As": 17, "Sb": 35, "Te": 48}, "density_g_per_cm3": 5.745, "youngs_modulus_gpa": 24.166, "mean_coordination": 2.7, "mean_bond_length_angstrom": 2.809, "formation_energy_ev_per_atom": 0.044, "static_dielectric_constant": 38.003, "refractive_index": 4.961, "tauc_gap_ev": 0.677, "bulk_modulus_gpa": 17.902, "shear_modulus_gpa": 9.477, "electronic_dielectric_constant": 19.015, "hse06_gap_between_levels_at_gamma_ev": 0.632, "failures": [], "structure_from_the_learned_potential": {"cubic_cell_side_angstrom": 14.806, "positions_angstrom": {"As": [[1.084, 7.089, 7.623], [11.25, 9.998, 5.852], [6.762, 9.318, 1.421], [0.947, 8.569, 11.167], [9.033, 8.564, 13.066], [5.775, 4.168, 9.548], [13.943, 7.237, 10.183], [3.014, 0.028, 12.765], [3.951, 7.105, 10.32], [2.278, 6.708, 12.127], [3.578, 5.075, 8.967], [5.406, 0.005, 13.282], [4.568, 6.026, 6.875], [1.296, 13.036, 0.842], [0.749, 4.551, 1.161], [8.653, 0.429, 13.599], [2.387, 8.592, 9.122]], "Sb": [[10.002, 1.14, 5.401], [2.704, 12.222, 13.479], [13.423, 3.389, 8.627], [4.169, 11.059, 8.722], [0.763, 8.457, 2.009], [7.748, 4.456, 3.963], [9.454, 2.12, 0.812], [13.308, 0.143, 2.841], [11.328, 7.45, 4.833], [2.777, 13.413, 9.695], [4.718, 2.15, 5.847], [1.121, 13.497, 7.235], [4.759, 12.313, 4.96], [12.561, 10.723, 0.096], [12.255, 9.016, 8.186], [7.661, 0.698, 9.513], [8.998, 10.017, 2.768], [1.683, 3.164, 11.309], [11.861, 4.9, 1.377], [2.471, 6.57, 5.327], [12.248, 12.883, 5.826], [1.256, 2.671, 4.183], [9.39, 11.939, 11.248], [13.626, 14.703, 10.715], [13.925, 4.607, 11.248], [6.748, 4.197, 6.852], [8.766, 10.763, 6.577], [4.136, 8.963, 4.672], [8.158, 7.221, 0.391], [3.709, 8.219, 13.845], [8.488, 6.72, 7.865], [7.877, 10.885, 13.496], [7.084, 7.794, 11.373], [5.64, 2.668, 12.674], [4.98, 0.996, 2.067]], "Te": [[14.415, 8.765, 6.325], [9.013, 9.399, 9.081], [2.706, 6.292, 1.483], [0.705, 9.587, 14.249], [7.442, 12.759, 3.689], [3.905, 3.685, 3.518], [13.076, 10.45, 2.926], [2.251, 0.73, 0.414], [5.66, 7.393, 2.832], [14.489, 1.749, 12.711], [10.978, 8.159, 1.522], [9.082, 2.835, 7.83], [4.895, 10.021, 11.944], [5.842, 13.085, 7.437], [2.951, 3.769, 13.752], [9.779, 13.25, 7.469], [5.892, 6.241, 13.481], [7.09, 1.518, 4.161], [13.659, 13.472, 14.782], [9.947, 4.504, 14.094], [11.944, 7.943, 11.798], [11.474, 6.314, 7.554], [4.99, 1.684, 9.377], [1.916, 3.429, 6.781], [14.41, 4.908, 3.653], [9.818, 11.846, 0.595], [14.701, 12.424, 4.045], [6.311, 13.37, 1.186], [8.857, 5.639, 10.485], [13.928, 6.022, 14.539], [10.651, 14.069, 3.102], [5.782, 8.153, 7.693], [2.825, 10.277, 2.538], [12.43, 2.15, 0.757], [6.306, 13.418, 11.248], [12.93, 0.999, 5.784], [8.484, 2.315, 11.756], [6.504, 3.09, 0.55], [11.551, 1.595, 9.727], [2.406, 11.0, 6.495], [0.883, 12.092, 11.326], [8.525, 7.436, 4.681], [12.087, 10.722, 11.636], [0.557, 1.27, 8.892], [10.451, 3.788, 4.281], [13.594, 12.337, 8.317], [3.158, 14.527, 4.257], [10.775, 14.078, 12.63]]}}, "structure_relaxed_by_dft": {"cubic_cell_side_angstrom": 14.993, "positions_angstrom": {"As": [[1.255, 7.25, 7.776], [11.469, 9.979, 5.786], [6.894, 9.338, 1.454], [1.05, 8.694, 11.281], [9.452, 8.529, 13.509], [5.883, 4.164, 9.622], [14.302, 7.379, 10.123], [2.893, 14.817, 12.972], [4.131, 7.33, 10.461], [2.403, 6.822, 12.196], [3.734, 5.275, 9.114], [5.293, 0.064, 13.442], [4.768, 6.163, 7.01], [1.125, 12.849, 0.928], [0.676, 4.597, 1.268], [8.642, 0.265, 13.692], [2.55, 8.845, 9.251]], "Sb": [[9.868, 1.198, 5.647], [2.464, 12.144, 13.369], [13.755, 3.729, 8.642], [4.359, 11.459, 8.781], [0.768, 8.541, 2.178], [7.865, 4.688, 4.126], [9.353, 2.064, 0.65], [13.176, 0.804, 3.327], [11.518, 7.502, 4.674], [2.788, 13.766, 9.65], [4.847, 2.16, 5.836], [1.168, 13.707, 7.233], [4.77, 12.423, 4.872], [12.827, 10.757, 0.113], [12.508, 8.946, 8.083], [7.468, 0.518, 9.65], [9.031, 10.365, 2.809], [1.705, 3.232, 11.413], [12.031, 4.566, 1.239], [2.613, 6.763, 5.492], [12.373, 13.081, 5.993], [1.352, 2.747, 4.389], [9.865, 11.994, 11.465], [13.504, 0.277, 10.747], [14.263, 4.899, 11.29], [6.818, 4.129, 6.932], [8.984, 10.648, 6.593], [4.276, 9.097, 4.767], [8.397, 7.253, 0.638], [3.581, 8.323, 14.094], [8.672, 6.803, 8.047], [8.331, 10.932, 13.75], [7.382, 8.004, 11.842], [5.545, 2.804, 12.863], [4.959, 0.991, 2.03]], "Te": [[14.729, 8.742, 6.264], [9.271, 9.425, 9.139], [2.611, 6.384, 1.497], [0.552, 9.395, 14.476], [7.51, 12.869, 3.499], [3.924, 3.792, 3.604], [13.371, 10.999, 2.972], [2.137, 0.339, 0.473], [5.717, 7.468, 2.913], [14.696, 1.82, 12.825], [11.123, 8.22, 1.791], [9.126, 2.877, 8.138], [4.537, 10.479, 12.351], [6.04, 13.288, 7.25], [2.944, 3.413, 14.04], [10.015, 13.117, 7.557], [5.945, 6.509, 13.784], [7.065, 1.535, 4.028], [13.929, 13.329, 14.563], [10.156, 4.362, 14.107], [12.148, 7.922, 11.677], [11.613, 6.231, 7.721], [4.934, 1.721, 9.314], [2.072, 3.543, 6.977], [14.591, 4.866, 3.731], [10.06, 12.089, 0.688], [14.913, 13.262, 3.426], [6.338, 13.654, 1.022], [8.709, 5.766, 10.778], [14.02, 5.982, 14.803], [10.746, 14.406, 3.327], [5.932, 8.345, 7.727], [2.828, 10.388, 2.653], [12.537, 1.805, 0.642], [6.251, 13.571, 11.499], [12.578, 0.926, 6.572], [8.478, 2.115, 11.814], [6.594, 3.158, 0.468], [11.688, 2.406, 10.139], [2.54, 11.19, 6.576], [0.829, 12.302, 11.077], [8.727, 7.429, 4.881], [12.427, 10.69, 11.876], [0.46, 1.393, 8.981], [10.501, 3.717, 4.393], [13.917, 12.401, 8.34], [3.243, 14.705, 4.189], [10.955, 14.245, 12.894]]}}, "run_times": ["melt and quench on a learned NEP in LAMMPS, and an anneal on PET-MAD-S 1.6, 6 runs (100 atoms): 1,143 to 1,389 s each on 4 vCPUs (AMD EPYC).", "r²SCAN+rVV10 relaxation in VASP, 6 runs (100 atoms): 602 to 2,817 s each on 16 vCPUs (AMD EPYC).", "r²SCAN response to a field in VASP, with no result, 2 runs: 127 to 162 s each on 16 vCPUs (AMD EPYC, Intel Xeon).", "r²SCAN+rVV10 elastic constants in VASP, 6 runs (100 atoms): 1,146 to 1,497 s each on 16 vCPUs (AMD EPYC).", "HSE06 levels in VASP, 4 runs (100 atoms): 198 to 243 s each on 16 vCPUs (AMD EPYC).", "r²SCAN optical spectrum in VASP, 4 runs (100 atoms): 750 to 806 s each on 16 vCPUs (AMD EPYC).", "r²SCAN response to a field in VASP, 2 runs (100 atoms): 3,206 to 4,928 s each on 16 vCPUs (AMD EPYC).", "r²SCAN+rVV10 force constants in VASP, 2 runs (100 atoms): 549 to 992 s each on 16 vCPUs (AMD EPYC)."]}